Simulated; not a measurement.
{"formula": "Fe13Si2", "space_group": "C2/m", "property": "relaxed structure and formation energy", "method": {"name": "r²SCAN", "program": "dft", "known_error": "On magnetic metals in our tests, it missed measured formation enthalpies by 0.08 eV per atom and volumes by 2% on average. Its competing phases and elements may have used any of our builds. Put on one zero, their energies agreed within 0.13 meV per atom in nine of ten, but about one magnetic run in fifty ended in another state."}, "notes": ["A learned potential took the relaxation's first steps, and DFT finished it. No distortion of lower symmetry was looked for, except any that an order of spins or orbitals brings, so the crystal may be unstable against one.", "The hull is built from a list of measured and predicted phases of these elements, in the same method. Most of those were relaxed by a learned potential and then loosely by DFT, which in a few left the potential's cell as it was.", "In our tests the cohesive energies of 22 transition metals missed by 0.4 eV per atom on average, and a compound carries its elements' errors in proportion.", "The states at the Fermi level are averaged over about 0.1 eV.", "A label such as Fe1 counts that element's sites, in the structure's order.", "The formation energy is relative to ferromagnetic bcc Fe and diamond Si.", "r²SCAN puts the magnetic metals Cr, Fe and Co too low in energy beside many of their compounds, so one that has been made can seem unstable, most of all where that element is among its competing phases. In our tests, the formation energies of CoSb, Co₂P, Zr₂Co, HfCo₂, FeGe, FeSi and Cr₃Si lay about 0.1 to 0.2 eV per atom above measured ones, but those of Pt's alloys with Cr or Fe (CrPt₃, FePt, FePt₃ and Fe₃Pt) lay about as far below.", "r²SCAN can give a metal moments that are too large, or that the real one lacks, and can choose the wrong order."], "structure": {"cell": {"a": 12.14, "b": 4.039, "c": 7.309, "beta": 105.77}, "sites": [["Fe", "2a", 0, 0, 0], ["Fe", "4i", 0.0646, 0, 0.3997], ["Fe", "4i", 0.1367, 0, 0.8046], ["Fe", "4i", 0.2651, 0, 0.5933], ["Fe", "4i", 0.3351, 0, 0.0013], ["Fe", "4i", 0.4016, 0, 0.3991], ["Fe", "4i", 0.4637, 0, 0.7996], ["Si", "4i", 0.2017, 0, 0.2041]], "relaxed_in": "r²SCAN", "before_relaxation": {"source": "a guess, made by putting other elements into another crystal's structure, and relaxing or resizing it with learned potentials", "space_group": "C2/m", "cell": {"a": 12.068, "b": 4.006, "c": 7.385, "beta": 105.56}, "sites": [["Fe", "2a", 0, 0, 0], ["Fe", "4i", 0.0656, 0, 0.3996], ["Fe", "4i", 0.1371, 0, 0.8045], ["Fe", "4i", 0.2653, 0, 0.5942], ["Fe", "4i", 0.3355, 0, 0.0018], ["Fe", "4i", 0.4019, 0, 0.4007], ["Fe", "4i", 0.4631, 0, 0.8002], ["Si", "4i", 0.2024, 0, 0.2022]]}}, "values": {"formation_energy_eV_per_atom": -0.133, "energy_above_hull_meV_per_atom": 0, "cohesive_energy_eV_per_atom": 4.8, "band_gap_eV": 0.0, "states_at_fermi_level_per_eV_per_atom": 0.52, "unenhanced_sommerfeld_coefficient_mJ_per_K2_per_mol_of_atoms": 1.23, "density_g_per_cm3": 7.53, "volume_Å3_per_atom": 11.5, "magnetic_order": "ferromagnetic", "kind_of_order_is_decided_in_this_method": true, "net_moment_μB_per_formula_unit": 32.43, "dimensions_of_bonding": 3, "is_polar": false, "nearest_neighbours_Å": {"Fe–Fe": 2.41, "Fe–Si": 2.46}, "neighbours": {"Fe1": "12 Fe (6 at 2.46 to 2.47 and 6 at 2.81 to 2.85 Å) and 2 Si at 2.50 Å", "Fe2 and Fe6": "13 Fe (7 at 2.42 to 2.49 and 6 at 2.80 to 2.88 Å) and 1 Si at 2.46 to 2.47 Å", "Fe3": "11 Fe (8 at 2.44 to 2.49 and 3 at 2.85 to 2.91 Å) and 3 Si (1 at 2.81 and 2 at 2.83 Å)", "Fe4": "11 Fe (6 at 2.41 to 2.47 and 5 at 2.87 to 2.88 Å) and 3 Si (2 at 2.47 and 1 at 2.74 Å)", "Fe5": "11 Fe (5 at 2.42 to 2.48 and 6 at 2.80 to 2.89 Å) and 3 Si (1 at 2.47 and 2 at 2.48 Å)", "Fe7": "12 Fe (8 at 2.42 to 2.48 and 4 at 2.82 to 2.91 Å) and 2 Si at 2.84 Å", "Si": "14 Fe at 2.46 to 2.84 Å"}, "lowest_mixture_of_other_formulas": [{"formula": "Fe8Si", "space_group": "C2/m", "share_of_atoms": 0.84, "formation_energy_eV_per_atom": -0.115, "structure_is_from": "our own calculations"}, {"formula": "Fe3Si", "space_group": "Pm-3n", "share_of_atoms": 0.16, "formation_energy_eV_per_atom": -0.217, "structure_is_from": "our own calculations"}], "energy_above_that_mixture_meV_per_atom": -1}, "notes_on_the_results": {"notes": ["The Fe₃Si in the mixture lies 15 meV per atom below a measured form, which is in space group Fm-3m (COD 9015475).", "Another structure of this formula, one from Alexandria in space group P-1, lies 11 meV per atom above the crystal.", "The relaxed crystal is itself among the listed phases, one built by analogy with a form of Fe₁₃Co₂."]}, "run_times": {"relaxation_and_ground_state": ["The learned potential PET-OMat, first guess at the structure, which DFT may not use (15 atoms): 16 s on 4 vCPUs (AMD EPYC).", "r²SCAN single point, 2 runs (15 atoms): 22 s (200 k-points, light settings) and 25 s (72 k-points, spin-polarised) on 4 vCPUs (AMD EPYC).", "r²SCAN single point, 54 runs (spin-polarised): from 10 s (15 atoms, 200 k-points, light settings) to 47 s (60 atoms, 60 k-points, light settings) on 16 vCPUs (AMD EPYC), summing to 16 min.", "r²SCAN relaxation, 5 runs (15 atoms, spin-polarised): from 32 s (225 k-points, 7 steps) to 73 s (225 k-points, 11 steps) on 16 vCPUs (AMD EPYC), summing to 4.2 min.", "r²SCAN single point with band energies, 2 runs (15 atoms, 576 k-points, spin-polarised): 59 s (bands at 184 k-points) and 62 s (bands at 185 k-points) on 16 vCPUs (AMD EPYC).", "Together these used 5.9 vCPU-hours."]}}